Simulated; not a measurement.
{"formula": "Cu2CdGeSe2S2", "space_group": "Fmm2", "property": "point defect", "of": {"defect": "N on S's site"}, "method": {"name": "r²SCAN supercell at one k-point, searched from several starting structures in PBEsol, corrected for its size, and set against HSE06's band edges", "program": "VASP 6.6.1, with our DFT code for the band edges and the permittivity, and pydefect 0.10.1 for the correction", "known_error": "Twenty-four acceptors' levels were 0.26 eV from measured ones on average, and mostly too deep; formation energies were 0.5 eV off for Schottky and Frenkel pairs, nearly all in halides, and a like calculation of neutral oxygen vacancies was 0.8 eV off."}, "notes": ["Charges from +1 to −1 were calculated, in a supercell of 48 atoms whose images lie 10.4 Å apart. There, at one mean-value k-point, away from Γ, VASP relaxed eight defect structures with PBEsol, and then, with r²SCAN, the best at each charge that the defect held. A relaxation stops, often at its first step in the second functional, once it is predicted to gain under 4 meV more in the first or 8 meV in the second, and that gain is counted. One that runs out of steps may have up to 50 meV left. The size correction (after Kumagai and Oba) uses a static permittivity of 11.3 to 11.8 by axis, from our DFT code's perturbation theory with r²SCAN. That functional gives this crystal a direct gap of only 0.48 eV, so the permittivity is a rough one, from a coarse k-mesh that avoids the points of high symmetry.", "N₂ is taken as no richer than at 1000 K and 1 bar, and all else is at 0 K.", "Only the nearest neighbours are listed, so longer bonds may be left out.", "The remaining notes are on the crystal's structure and ground state.", "r²SCAN puts Cu's and Ag's filled d levels too high, so such a compound's gap is typically 0.6 to 1.1 eV too narrow, and can close."], "structure": {"cell": {"a": 7.944, "b": 7.976, "c": 10.792}, "sites": [["Cu", "8b", 0.25, 0.25, 0], ["Cd", "4a", 0, 0, 0.228], ["Ge", "4a", 0, 0, 0.7329], ["Se", "8c", 0, 0.2324, 0.8714], ["S", "8d", 0.2248, 0, 0.6024]], "relaxed_in": "r²SCAN", "starting_structure": "a calculated one from the Open Quantum Materials Database"}, "values": {"host_band_gap_eV": 1.22, "stable_charges": [0, -1], "transition_levels": [{"charges": "0/-1", "above_valence_band_eV": 0.05, "below_conduction_band_eV": 1.17, "kind": "shallow acceptor"}], "formation_energy_with_fermi_level_at_valence_band_top_eV": {"0": 3.18, "-1": 3.23}, "formation_energy_with_fermi_level_in_mid_gap_eV": 2.62, "growth_for_these_energies": {"favours_the_defect": "most", "chemical_potentials_from_elements_at_0_K_eV": {"N": -1.03, "S": -0.71}, "in_equilibrium_with": ["the phases into which the crystal would decompose, in its place", "elemental Ge", "N₂ gas at 1000 K and 1 bar", "solid GeSe₂ from the Materials Project", "solid Cu₅Ge₂S₇ (structure by analogy)", "solid Cu₅Ge₂Se₇ (structure by analogy)"]}}, "ground_state": {"method": "r²SCAN", "program": "our DFT code", "energy_above_hull_meV_per_atom": 16, "magnetic_order": "none"}, "notes_on_the_results": {"notes": ["Aligned by the mean electrostatic potential, HSE06's valence-band top lies 0.59 eV below r²SCAN's, and its conduction-band bottom 0.13 eV above r²SCAN's, whose gap is 0.49 eV with the supercell's settings. Unless it is said below, a deep level stays put while those edges move, so its depth changes by that edge's shift.", "The level (0/−1) is shallow: no deeper state of its hole was found by a search that began in PBEsol, and a hydrogen-like model with a calculated band mass of 0.51 free-electron masses binds it by roughly 0.052 eV.", "At a charge of −1, it has 1 Ge at 1.84 Å, 2 Cu at 1.96 Å and 1 Cd at 2.23 Å, where S had 1 Ge at 2.27 Å, 2 Cu at 2.29 Å and 1 Cd at 2.57 Å.", "These energies put the crystal 16 meV per atom above its competing phases of other formulas, which is within the functional's error, so it is taken as level with them, which narrows the chemical potentials' range or fixes them."]}, "run_times": {"this_property": ["Our DFT code, r²SCAN single point (8 atoms, 4×4×4 k-mesh): 10 s on 4 vCPUs (Intel Xeon).", "Our DFT code, HSE06 single point with band energies (8 atoms, 5×5×5 k-mesh, bands at 2 k-points): 1.7 min on 16 vCPUs (Intel Xeon).", "Our DFT code, r²SCAN single point with band energies (8 atoms, 5×5×5 k-mesh, bands at 4 k-points): 13 s on 4 vCPUs (Intel Xeon).", "Our DFT code, r²SCAN DFPT permittivity and Born charges with their ground state (8 atoms, 4×4×4 k-mesh): 14 min on 4 vCPUs (Intel Xeon).", "Our DFT code, r²SCAN DFPT Γ-point phonons with their ground state (8 atoms, 4×4×4 k-mesh): 67 s on 16 vCPUs (Intel Xeon).", "pydefect, finite-size charge corrections, 7 runs: 2 to 3 s each on 4 vCPUs, summing to 16 s.", "Its runs, timed or not, include those on the perfect crystal, and any on an element, but not those behind its hull of competing phases."]}}